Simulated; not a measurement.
{"fragment": "NH2", "formula": "H2N", "face": "Ir(111)", "about": "Part of a network of reactions for the thermal atomic layer deposition of Ir on itself. The slab was cut from the crystal at rev-vdW-DF2's lattice (a = 3.859 Å), and is 11.1 Å thick, with its lowest 67% of atoms held. In rev-vdW-DF2's tests of this slab with Cl, CO and an adatom, a finer k-mesh than the energies' moved an energy of adsorption by up to 0.02 eV (1.0%), a wider cell (where the site was the same) by 0.05 eV (2.3%), and more held layers by 0.06 eV (2.9%), where the percentages are of those energies' mean size.", "method": "Plane-wave PAW DFT. rev-vdW-DF2 made the structures and vibrations, from starts that learned potentials proposed, and r²SCAN+rVV10, optB88-vdW and RPBE are single points on those structures. optB88-vdW is close kin to rev-vdW-DF2, so their agreement shows little, and RPBE has no dispersion, so it binds large fragments too weakly. A star marks what is adsorbed. Each fragment is alone in its cell on a clean face, where a film that grows is crowded and rough. Energies are electronic, with no zero-point energy unless they say so. The slab is Ir96, with its lowest 64 atoms held, in a cell of 1.03 nm² by 27.5 Å, with a dipole correction. Its k-mesh is 2×2 shifted for structures and 3×3 shifted for energies, which are extrapolated from a Gaussian smearing of 0.2 eV. Each energy had a search for lower electronic states. rev-vdW-DF2's also tested for a magnet, and the other methods have spin only where it found one. Free molecules and solids were relaxed in rev-vdW-DF2 too, in cells and meshes of their own, and each method has one cutoff for them and the slab. Atoms count as bonded within 1.22 times the sum of their covalent radii plus 0.1 Å, and hollows of different stacking aren't told apart. Wavenumbers are with the slab held still, so by the reduced mass the stretch of a bond to one of its atoms is too low, by up to about half where that atom is much the lighter.", "search": "The learned potential PET-MAD relaxed 32 starts, which were made by docking it at random sites. It then tried 16 changes to the lowest. Another learned potential relaxed 48 more starts. DFT relaxed 2 of the proposed structures.", "known_errors": ["Against 9 binding energies of H, O and small molecules on Ru, Rh and Ir, derived from measurements, the mean absolute error was 0.33 eV (29% of the mean size) in rev-vdW-DF2, 0.49 (43%) in r²SCAN+rVV10, 0.33 (29%) in optB88-vdW and 0.29 (25%) in RPBE. In rev-vdW-DF2, all of them were too strong. RPBE's error is mostly that of NH₃ and two alkanes, which it binds too weakly or not at all. In rev-vdW-DF2, 7 differences between them of over 0.2 eV (0.61 on average) were 25% off, and 100% had the right sign. So rev-vdW-DF2 missed our pass mark (0.2 eV and 25%, with differences under 50% off and 85% right in sign). Trends between faces are barely tested. No measured case had a halogen, a precursor or a large ligand, or was on Mo or a compound.", "A random 75 early fragments were searched again, about three times as hard and from another seed. In rev-vdW-DF2 that found a state over 0.1 eV lower (3% of a mean formation energy) in 6 of them, by at most 0.8 eV. The larger ones among them had had about 50 to 65 starts on PET-MAD, where later ones have 112."], "formation_energy_eV": {"reaction": "NH3(g) → NH2* + 0.5 H2(g)", "rev-vdW-DF2": -0.5, "r²SCAN+rVV10": -0.61, "optB88-vdW": -0.47, "RPBE": 0.08, "range": "0.69 eV, 166% of their mean size (0.14 eV without RPBE)", "signs": "differ, but only by RPBE's"}, "in_rev-vdW-DF2": {"bonded": "N to 2 Ir", "bonds_to_the_slab_Å": {"N1–Ir(s)": [2.09, 2.1]}, "own_bonds_Å": {"N1–H2": 1.02, "N1–H3": 1.02}, "bader_charge_e": -0.2, "bader_charges_e": {"N1": -0.97, "H2": 0.39, "H3": 0.39}, "work_function_eV": {"clean": 5.75, "with_it": 5.16}, "d_band_centre_of_the_bonded_atoms_when_clean_eV": -2.13, "largest_move_of_a_slab_atom_Å": 0.1, "wavenumbers_cm-1": "220 333 503 717 757 804 1492 3325 3424", "poses_and_their_eV_above_it_on_the_structures_mesh": [["N to 2 Ir", 0.0], ["N to 1 Ir", 0.6]], "structure_Å": "N1 0.00 0.00 1.70; H2 0.00 0.84 2.29; H3 0.00 -0.84 2.28; Ir(s) 1.35 0.04 0.10; Ir(s) -1.36 0.03 0.10"}, "run_times": ["a search for a fragment's poses with the learned potential PET-MAD (99 atoms): 102 s on 16 vCPUs (AMD EPYC).", "relaxations with a learned potential, and not DFT (99 atoms): 5 s on one shared H100.", "rev-vdW-DF2 relaxation of a slab, 3 runs (96 to 99 atoms): 58 to 109 s each on 16 vCPUs (AMD EPYC).", "rev-vdW-DF2 single point on a slab, with a search for lower electronic states, 3 runs (96 to 99 atoms): 30 to 482 s each on 16 vCPUs (AMD EPYC).", "r²SCAN+rVV10 single point on a slab, with a search for lower electronic states, 2 runs (96 to 99 atoms): 206 to 210 s each on 16 vCPUs (AMD EPYC).", "optB88-vdW single point on a slab, with a search for lower electronic states, 2 runs (96 to 99 atoms): 52 to 71 s each on 16 vCPUs (AMD EPYC).", "RPBE single point on a slab, with a search for lower electronic states, 2 runs (96 to 99 atoms): 39 to 50 s each on 16 vCPUs (AMD EPYC).", "rev-vdW-DF2 force constants of an adsorbate by finite differences in the DFT code (99 atoms): 368 s on 16 vCPUs (AMD EPYC)."]}